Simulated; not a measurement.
{"formula": "TlAcFe2O6", "space_group": "Imm2", "property": "magnetic ground state among collinear orders", "method": {"name": "r²SCAN+U (U = 2.5 eV on Fe)", "program": "dft", "known_error": "On oxides and halides with a U in our tests, it told rightly whether a magnet has a net moment or is an antiferromagnet in 158 of 184, missed measured ordered moments by 0.3 μB on average, and gave an order to 10 of 11 that really have none."}, "notes": ["The moments are spins alone, and a site's is that within a sphere whose radius is about 0.4 of its atom's shortest bond.", "The values with spin–orbit coupling rest on a further run, with no atom moved and the spins started along c. All the others leave it out.", "In our tests on oxides, the gap in r²SCAN with a U missed measured ones by 0.5 eV on average, and was about as often too wide as too narrow."], "caution": "Some of these results are doubtful; see the notes after them.", "values": {"magnetic_order": "antiferromagnetic", "kind_of_order_is_decided_in_this_method": true, "net_moment_μB_per_formula_unit": 0.0, "site_moments_μB": {"Fe": [3.88, -3.88]}, "with_spin_orbit": {"sizes_of_spin_moments_μB": {"Fe": 3.88}}, "without_it_on_the_same_k_points": {"sizes_of_spin_moments_μB": {"Fe": 3.88}}, "list_of_orders": [{"order": "the ground state's order (spins opposed in all of the Fe–Fe pairs at 3.86 Å, all at 3.96 Å, all at 4.01 Å and none at 5.53 Å)", "energy_meV_per_magnetic_atom": -225}, {"order": "spins opposed in all of the Fe–Fe pairs at 3.86 Å, half at 3.96 Å, all at 4.01 Å and all at 5.53 Å", "energy_meV_per_magnetic_atom": -161}, {"order": "spins opposed in none of the Fe–Fe pairs at 3.86 Å, all at 3.96 Å, none at 4.01 Å and none at 5.53 Å", "energy_meV_per_magnetic_atom": -159}, {"order": "spins opposed in all of the Fe–Fe pairs at 3.86 Å, half at 3.96 Å, none at 4.01 Å and none at 5.53 Å", "energy_meV_per_magnetic_atom": -144}, {"order": "parallel spins", "energy_meV_per_magnetic_atom": 0}]}, "structure": {"cell": {"a": 5.652, "b": 7.842, "c": 5.506}, "sites": [["Tl", "2a", 0, 0, 0], ["Fe", "4d", 0, 0.2549, 0.4755], ["Ac", "2b", 0, 0.5, 0.9711], ["O", "2a", 0, 0, 0.6022], ["O", "2b", 0, 0.5, 0.4093], ["O", "8e", 0.2322, 0.1996, 0.2067]], "relaxed_in": "r²SCAN+U (U = 2.5 eV on Fe)", "starting_structure": "a calculated one from the Alexandria database"}, "ground_state": {"method": "r²SCAN+U", "program": "dft", "energy_above_hull_meV_per_atom": 45}, "notes_on_the_results": {"notes": ["By their coarse meshes of k-points, the list's energies can be several meV off.", "Spins are opposed in all of the Fe–Fe pairs at 3.84 Å and in all at 3.95 Å. The spins form alternating (110) layers, 2.3 Å apart. The pairs that O bridges at over 140° are Fe–O–Fe at 3.84 to 4.00 Å (142 to 159°), all opposed.", "This is the lowest state found from ten collinear starts. The list's distances and energies, per Fe, are from rougher runs with fewer k-points, on the structure relaxed from parallel spins. With the two compared states relaxed and with the full k-points, this state lies 231 meV per Fe below parallel spins. The list leaves out further states, from −111 up. In the list, the state at 0 is a metal."]}}